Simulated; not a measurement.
{"formula": "Mg3Ru2ZnSn3", "space_group": "P-62m", "property": "electric field gradients and quadrupole couplings", "method": {"name": "r²SCAN", "program": "dft", "known_error": "In our tests on 74 crystals, 83 quadrupole couplings of various elements lay typically 10% from the measured ones, and within 25% four times in five, though small ones can be far off."}, "notes": ["The gradients are for atoms at rest. Vzz is the tensor's principal value of largest size. A coupling is the size of eQVzz/h, for the isotope's tabulated quadrupole moment Q (Stone, IAEA, INDC(NDS)-0833, 2021).", "Spin–orbit coupling is left out, which can move the gradients at and beside Sn. In our tests it moved some heavy elements' by next to nothing, and Bi's in Bi₂Se₃ by over half."], "caution": "Some of these results are doubtful; see the notes after them.", "values": {"sites": {"Mg": {"Vzz_1e21_V_per_m2": 1.84, "asymmetry": 0.02, "isotope": "25Mg", "quadrupole_coupling_size_MHz": 8.88, "highest_NQR_line_MHz": 2.66}, "Ru": {"Vzz_1e21_V_per_m2": 7.39, "asymmetry": 0.0, "isotope": "101Ru", "quadrupole_coupling_size_MHz": 82.2, "highest_NQR_line_MHz": 24.7}, "Zn": {"Vzz_1e21_V_per_m2": 1.98, "asymmetry": 0.0, "Vzz_axis": "along c", "isotope": "67Zn", "quadrupole_coupling_size_MHz": 5.85, "highest_NQR_line_MHz": 1.76}, "Sn": {"Vzz_1e21_V_per_m2": -8.36, "asymmetry": 0.32}}}, "structure": {"cell": {"a": 7.458, "c": 3.332}, "sites": [["Mg", "3f", 0.2784, 0, 0], ["Ru", "2c", "1/3", "2/3", 0], ["Zn", "1b", 0, 0, 0.5], ["Sn", "3g", 0.615, 0, 0.5]], "relaxed_in": "r²SCAN", "starting_structure": "a calculated one from the Alexandria database"}, "ground_state": {"method": "r²SCAN", "program": "dft", "energy_above_hull_meV_per_atom": 127, "magnetic_order": "none"}, "notes_on_the_results": {"notes": ["At Zn, a coarser mesh of k-points changes the gradient by 11%.", "At Mg, Ru and Sn, a coarser mesh of k-points may change the gradient by up to a quarter, or by 0.04 × 10²¹ V/m² where it is small."]}, "run_times": {"this_property": ["r²SCAN single point with electric field gradients (9 atoms, 3,025 k-points): 29 s on 16 vCPUs (Intel Xeon).", "r²SCAN single point with electric field gradients (9 atoms, 1,539 k-points): 74 s on 4 vCPUs (Intel Xeon).", "Together these used 13 vCPU-minutes."]}}